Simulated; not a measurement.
{"formula": "NiCuAl", "space_group": "Cmcm", "property": "orbital make-up of the electronic states", "method": {"name": "r²SCAN, with Löwdin's projections of the states", "program": "our DFT code", "known_error": "In our tests on 61 crystals, our DFT code and VASP agreed within 0.05 eV on a centre and 1 point on a share nine times in ten, but another choice of orbitals often changes a share by 10 to 60% of itself, and typically moves a centre by 0.1 eV, or by 0.3 for an early metal's d and 0.7 for a metal's p."}, "notes": ["Our DFT code projects the states on free atoms' orbitals, made orthogonal by Löwdin's method, and our own script averages over energy, so counts and shares are approximate.", "A shell's centre is the mean energy of the middle 80% of its filled states, over all its element's atoms, and its marks are the means around their 10% and 90% points. Its count includes its share of the bonds, so a formally empty shell has one too.", "Energies are from the Fermi level, and states are counted down to −12 eV, or −17 for Al 3p. A shell may have gaps between its marks, so its centre is a mean and needn't be a level. Weight in a distant band can pull a mark far out, and the centre too.", "Densities of states are of both spins, and are converged to about 5%, except beside narrow peaks and in dips. Those at the Fermi level are averaged over about 0.1 eV, so beside a steep edge they take in its tail.", "The rest of the states lies in shells that aren't named, such as most elements' outer s, or in no orbital, as between the atoms. Most metals' empty p shells aren't projected on, so their neighbours' counts and shares take in part of that weight."], "caution": "The crystal's structure or ground state is in some doubt; see the notes after the results.", "structure": {"cell": {"a": 3.075, "b": 11.824, "c": 3.853}, "sites": [["Ni", "4c", 0, 0.0771, 0.25], ["Cu", "4c", 0, 0.7473, 0.25], ["Al", "4c", 0, 0.4135, 0.25]], "relaxed_in": "r²SCAN", "starting_structure": "a calculated one from the Alexandria database"}, "values": {"filled_shells": {"Ni 3d": {"electrons_per_atom": 9.0, "centre_eV": -2.14, "lower_mark_eV": -3.9, "upper_mark_eV": -1.0}, "Cu 3d": {"electrons_per_atom": 9.7, "centre_eV": -3.37, "lower_mark_eV": -4.7, "upper_mark_eV": -2.0}, "Al 3p": {"electrons_per_atom": 2.5, "centre_eV": -4.35, "lower_mark_eV": -8.0, "upper_mark_eV": -1.0}}, "states_at_the_fermi_level_per_eV_per_atom": 0.26, "mean_states_per_eV_per_atom_in_ranges_from_the_fermi_level": {"−1.5 to 0 eV": 0.81, "−0.3 to 0 eV": 0.29, "0 to 0.3 eV": 0.29, "0 to 1.5 eV": 0.28}, "shares_at_the_fermi_level_percent": {"Ni 3d": 36, "Al 3p": 30, "Cu 3d": 10, "the rest": 24}, "states_at_the_fermi_level_per_eV_per_atom_of_its_element": {"Ni 3d": 0.28, "Cu 3d": 0.077, "Al 3p": 0.23}}, "ground_state": {"method": "r²SCAN", "program": "our DFT code", "energy_above_hull_meV_per_atom": 37, "magnetic_order": "none"}, "notes_on_the_results": {"notes": ["Within 1.5 eV of the Fermi level the density of states, per eV and atom and averaged over about 0.1 eV, is highest (2.16) at the lower end of that range. Within 1.5 eV of the Fermi level it is lowest (0.18) at the upper end of that range.", "The remaining notes are on the crystal's structure and ground state.", "The crystal's relaxation moved far from the starting structure."]}, "run_times": {"this_property": ["Our DFT code, r²SCAN single point with density of states (6 atoms, 1,296 k-points, 8,228-point k-mesh for the density of states): 24 s on 16 vCPUs (AMD EPYC)."]}}